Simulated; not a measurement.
{"formula": "Ca2PtIn6", "space_group": "P-3m1", "property": "optical response and colour of a metal", "method": {"name": "r²SCAN", "program": "dft", "known_error": "In our tests on 21 metals, its reflectance near 633 nm missed the measured one by 4 percentage points in the median, but by 19 to 28 in copper, TiN and AuAl₂, and in an earlier test by 38 in VN."}, "notes": ["The spectrum is that of independent particles, without local fields or spin–orbit coupling. The free electrons' damping isn't calculated, but taken as 0.1 eV. The transitions between bands are smeared by 0.1 eV, and their lifetimes, which would smooth peaks and dips, are left out.", "A reflectance is a flat surface's at normal incidence, and the colour is that of its mirror reflection in daylight. They and ε are means over polarisations. The film is free-standing and has that mean ε, and the sunlight is AM1.5G. The sphere is far smaller than the wavelength, and a value for a range is a mean over photon energy. The dip is the lowest clear local minimum from 390 to 750 nm, and its place is only rough.", "The lowest plasmon is taken as the first energy at which ε₁ rises through zero with an ε₂ under 2, or under 5 if that zero is sharp. The strongest peak of energy loss can lie far higher. Over 8 eV ε₁ often grazes zero, so the plasmon can be many eV wide, and another zero could have counted. Its energy hasn't been tested against measurement."], "structure": {"cell": {"a": 6.339, "c": 6.413}, "sites": [["Ca", "2d", "1/3", "2/3", 0.1361], ["Pt", "1a", 0, 0, 0], ["In", "6i", 0.172, 0.828, 0.6874]], "relaxed_in": "r²SCAN", "starting_structure": "a calculated one from the Alexandria database"}, "values": {"unscreened_plasma_energy_of_free_electrons_eV": 4.91, "least_unscreened_plasma_energy_over_polarisations_eV": 4.7, "polarisation_of_plasmon_and_onset": "none, as they are those of the mean ε", "lowest_plasmon_eV": 11.39, "interband_onset_eV": null, "reflectance_percent": {"450 nm": 56, "550 nm": 59, "633 nm": 69, "650 nm": 70}, "permittivity_at_633_nm": {"ε1": -13, "ε2": 15}, "dip_in_reflectance": {"wavelength_nm": 460, "reflectance_percent": 56}, "interband_ε2": {"0.5 eV": 92, "0.75 eV": 64, "1 eV": 56, "1.25 eV": 41, "1.5 eV": 26, "2 eV": 14, "3 eV": 13, "5 eV": 4.9}, "plasmonic_quality_−ε1/ε2_at_633_nm": 0.87, "colour_CIELAB": {"L*": 83, "a*": 5, "b*": 5, "C*": 7}, "sunlight_absorbed_by_an_opaque_piece_percent": 30, "daylight_through_a_10_nm_film_percent": 30, "width_of_hyperbolic_range_eV": 0.0, "absorption_of_a_small_sphere_in_water_um2_per_um3": {"400 to 700 nm": 18, "700 to 1350 nm": 3.3}, "mean_interband_ε2_from_800_to_2500_nm": 52}, "ground_state": {"method": "r²SCAN", "program": "dft", "energy_above_hull_meV_per_atom": 104, "magnetic_order": "none"}, "notes_on_the_results": {"notes": ["The free electrons' plasma energy is 4.91 eV (5.0 across c and 4.7 along c). With the transitions between bands, the lowest plasmon lies at 11.39 eV, where the mean ε₁ rises through zero and ε₂, with the free electrons' part, is 0.51.", "The mean ε₂ of the transitions between bands is already over 1 at 0.3 eV, the lowest energy that is looked at, so no onset is given. A clear window, in which it stays under 1 just above the plasmon, is looked for only where the plasmon lies under 5 eV.", "At 633 nm, by axis, ε is −16 + 17i across c and −7.8 + 11i along c. Depending on the polarisation, it reflects 73% across c and 62% along c, a contrast of 10 points by the unrounded values.", "The absorption of a small sphere of it in water has no strong, clear peak between 0.5 and 5 eV, but rises to 104 μm² per μm³ by 5 eV. The sphere's plasmon needs ε₁ near −3.5 and a small ε₂."]}, "run_times": {"this_property": ["r²SCAN single point with independent-particle optics (9 atoms, 336 k-points, 138 bands, k·p interpolation between the k-points): 1.8 min on 4 vCPUs (AMD EPYC)."]}}